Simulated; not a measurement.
{"material": "amorphous Si₆₂Ca₃₈ oxynitride with 18% N", "nominal_atomic_percent": {"Ca": 15.28, "N": 10.76, "O": 49.02, "Si": 24.94}, "how_its_cells_were_made": "The learned potential PET-MAD-S 1.6 cooled 6 melts of about 99 atoms (starting temperature 3600 to 4100 K) at 80 to 90 K/ps, with its pressure corrected to DFT's, to 45% of their starting temperature, and then to 300 K in a few ps. VASP, in r²SCAN+rVV10 without spin, then relaxed each glass's atoms and volume at 0 K. Springs kept the hot anions from pairing. So fast a quench leaves more disorder than a real glass has, and the composition may really crystallise or unmix.", "cell": "Number 1 of 6. One cell's values scatter about the glass's.", "atoms_in_the_cell": {"Ca": 15, "N": 10, "O": 48, "Si": 24}, "structure": {"method": "A learned potential's quench, last relaxed in r²SCAN+rVV10 by our DFT code.", "cubic_cell_side_angstrom": 10.958, "positions_angstrom": {"Ca": [[7.24, 6.57, 1.11], [4.53, 5.03, 10.26], [7.84, 3.03, 6.56], [8.22, 1.45, 3.33], [7.25, 2.46, 10.25], [9.78, 0.35, 8.37], [5.33, 0.65, 1.69], [0.72, 3.67, 3.62], [1.41, 2.4, 6.64], [1.19, 6.36, 1.37], [8.15, 8.65, 9.39], [4.79, 2.63, 4.7], [9.73, 7.99, 2.97], [3.78, 8.18, 9.47], [1.72, 8.16, 5.07]], "N": [[3.29, 10.62, 8.64], [4.8, 4.52, 3.39], [4.03, 4.05, 6.65], [9.56, 4.7, 7.89], [5.67, 10.55, 7.12], [8.64, 5.34, 5.44], [2.88, 8.36, 0.94], [3.44, 2.55, 9.18], [1.42, 8.49, 8.02], [1.07, 10.31, 0.88]], "O": [[8.17, 5.65, 10.24], [5.97, 9.71, 4.7], [1.1, 8.1, 2.92], [3.33, 0.72, 0.32], [6.76, 1.39, 5.3], [0.84, 3.47, 8.66], [4.23, 6.36, 8.13], [5.83, 9.06, 9.34], [9.3, 3.26, 3.85], [5.05, 6.93, 0.49], [7.45, 4.88, 2.8], [9.98, 9.91, 10.02], [6.05, 2.92, 8.17], [0.89, 0.34, 7.56], [4.12, 7.14, 3.06], [2.88, 10.02, 6.3], [7.92, 7.95, 5.72], [10.31, 8.98, 4.9], [6.36, 2.45, 2.78], [1.7, 1.65, 2.17], [0.34, 4.31, 5.72], [7.31, 10.38, 2.75], [2.18, 5.33, 3.2], [8.27, 10.46, 5.92], [2.27, 4.55, 10.7], [9.38, 2.56, 9.66], [6.0, 5.96, 6.11], [3.53, 6.28, 5.34], [9.58, 10.24, 1.68], [2.26, 10.23, 3.27], [5.21, 9.16, 2.15], [3.96, 1.54, 6.77], [10.0, 5.67, 2.98], [10.59, 7.97, 0.8], [9.69, 8.95, 7.46], [7.32, 7.76, 3.13], [9.94, 2.27, 7.14], [1.76, 1.74, 4.63], [4.02, 1.09, 3.38], [7.85, 6.62, 7.83], [1.21, 1.96, 10.61], [5.97, 4.08, 0.76], [7.66, 8.87, 0.56], [5.39, 0.73, 9.76], [7.53, 0.76, 0.72], [7.68, 10.92, 8.82], [10.11, 7.04, 9.09], [10.84, 6.75, 6.59]], "Si": [[8.02, 10.27, 1.21], [1.71, 0.89, 0.74], [10.19, 5.25, 6.34], [1.86, 9.21, 2.0], [6.66, 10.78, 5.75], [7.52, 6.46, 6.22], [10.16, 3.21, 8.45], [6.16, 10.52, 8.79], [2.45, 0.9, 3.47], [9.1, 9.05, 5.92], [1.86, 10.06, 7.73], [6.04, 4.0, 2.4], [1.94, 3.24, 9.85], [8.91, 5.9, 8.88], [4.48, 2.89, 7.73], [4.04, 10.89, 7.06], [8.83, 4.81, 3.71], [10.56, 9.54, 0.47], [3.67, 5.7, 3.73], [3.76, 0.92, 9.71], [6.43, 9.07, 3.27], [10.87, 7.83, 7.87], [4.41, 5.69, 6.65], [4.31, 7.85, 1.62]]}}, "density": {"method": "The volume that VASP's r²SCAN+rVV10 gave after the learned potential's quench.", "known_error": "It was 4% from the measured density (root mean square) in 45 oxide glasses and dense films.", "g_per_cm3": 2.76}, "thermal_conductivity": {"method": "Calculated by the harmonic theory of Allen and Feldman, in r²SCAN+rVV10 without spin, by our plane-wave PAW DFT code. That relaxed the cell's atoms again at its volume, to 0.003 eV/Å, and found its force constants by perturbation theory, at 500 eV and Γ. They were interpolated to 4×4×4 wavevectors, with the long-ranged forces of the Born charges. A mode's diffusivity sums its couplings to the others by the heat flux, and we gave that sum's delta function a Gaussian's standard deviation of 1.4 meV, which is four spacings of the lower half of the modes. The modes have Bose–Einstein statistics, and the structure is frozen at every temperature. Anharmonicity, the long free paths of sound waves, any electrons' heat and a film's interfaces are left out.", "known_error": "It usually reads low, and it failed its check on films. For about 55 bulk oxide glasses at room temperature, it gave a median 0.8 of the measured value, and 0.65 to 1.1 for eight in ten. About a quarter of those were measured as diffusivities, which we multiplied by our own heat capacities. For 19 oxide and nitride films the median was 0.8 too, but that range was 0.5 to 1.6, and it predicted the changes between one laboratory's films no better than assuming none. In–Zn and In–Ga–Zn oxides read 0.45 to 0.75, and no oxide of Hf or Zr could be checked. Other temperatures are nearly unchecked, and the cold values can be much lower still, as Si₃N₄'s was at 100 K.", "at_300_k_w_per_m_k": 0.848, "along_x_y_and_z_at_300_k_w_per_m_k": [0.948, 0.829, 0.766], "by_temperature_w_per_m_k": {"100 K": 0.443, "150 K": 0.609, "200 K": 0.717, "250 K": 0.793, "300 K": 0.848, "400 K": 0.921, "500 K": 0.966, "600 K": 0.996}}, "dielectric_response": {"method": "Perturbation theory in r²SCAN+rVV10 by our DFT code, on a shifted 2×2×2 mesh, with the ions' part from the harmonic modes at Γ. One soft mode can dominate that part in a cell.", "known_error": "These weren't themselves checked against measurements. In 356 oxide cells both constants were a median 2% above those of a method in VASP, whose static constant erred by about 25% against measured oxides. That one was 1.6 to 1.8 times too high for five of nine films with much La or Zr, and only 0.4 to 0.6 of the four highest measured constants, those of Nb₂O₅, SrTa₂O₆, LaLuO₃ and a bismuth borate.", "electronic_dielectric_constant": 2.81, "static_dielectric_constant": 9.65, "mean_born_charges_e": {"Ca": 2.38, "N": -2.12, "O": -1.83, "Si": 3.05}}, "run_times": ["r²SCAN+rVV10 relaxation, perturbation theory with a field and Allen–Feldman sums in our DFT code (97 atoms): 428 s on 16 vCPUs (AMD EPYC)."]}